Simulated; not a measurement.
{"formula": "ZrO2", "space_group": "Pbca", "property": "dielectric response", "method": {"name": "r²SCAN perturbation theory, at 0 K", "program": "dft", "known_error": "In our tests against measurements, in r²SCAN, electronic permittivities under 5, in transition metals' compounds, were typically 10% off (4 crystals), and static ones from 20 to 40 were 16% off (20, mostly measured at room temperature)."}, "notes": ["The indices and the reflectance, at normal incidence, hold well below the gap and above the vibrations, and the polarisability is by Clausius and Mossotti's relation. A single permittivity is a mean over directions, and the single index and the reflectance follow from the mean electronic permittivity. The principal indices are listed lowest first, and the birefringence is their spread.", "Tensors have x along a and y in the plane of a and b, and a Born tensor is that of the atom at its site's listed position, with a row for each direction of the field. An element's sites are numbered in the structure's order.", "The listed frequencies are harmonic, at Γ and transverse, with each degenerate set given once. Stability away from Γ wasn't calculated.", "The remaining notes are on the crystal's structure and ground state.", "A crystal with this formula and space group has been made, but this one began from another, predicted structure, and needn't have the same arrangement of atoms.", "The gap in r²SCAN is typically 20 to 30% too narrow, by our tests."], "caution": "Some of these results are doubtful; see the notes after them.", "structure": {"cell": {"a": 5.206, "b": 5.327, "c": 10.224}, "sites": [["Zr", "8c", 0.0413, 0.1583, 0.1381], ["O", "8c", 0.1721, 0.6636, 0.5322], ["O", "8c", 0.2481, 0.5877, 0.7751]], "relaxed_in": "r²SCAN", "starting_structure": "a calculated one from the Alexandria database"}, "values": {"static_permittivity": 20.7, "electronic_permittivity": 4.88, "ionic_permittivity": 15.8, "refractive_index": 2.21, "principal_refractive_indices": [2.164, 2.219, 2.241], "birefringence": 0.077, "reflectance_below_the_gap": 0.142, "electronic_polarisability_Å3_per_formula_unit": 4.77, "static_permittivity_tensor": [[21.2, 0, 0], [0, 17.5, 0], [0, 0, 23.3]], "electronic_permittivity_tensor": [[4.92, 0, 0], [0, 4.68, 0], [0, 0, 5.02]], "born_charges_e": [{"site": "Zr", "mean": 5.33, "tensor": [[5.43, 0.42, -0.15], [0.38, 4.96, 0], [-0.32, 0.07, 5.59]]}, {"site": "O1", "mean": -2.69, "tensor": [[-2.65, -0.9, -1.22], [-0.95, -2.32, 0], [-0.97, 0.1, -3.09]]}, {"site": "O2", "mean": -2.64, "tensor": [[-2.78, 0.31, -0.13], [0.39, -2.64, -0.09], [-0.08, -0.01, -2.49]]}], "infrared_active_frequencies_cm-1": [132, 181, 214, 215, 234, 256, 257, 289, 293, 306, 325, 337, 358, 362, 365, 434, 445, 479, 485, 545, 570, 645, 711, 793], "permittivity_that_each_adds": [0.07, 0.07, 0.37, 0.43, 0.25, 0.62, 0.12, 3.89, 0.2, 2.25, 0.38, 1.14, 0.07, 3.08, 1.51, 0.01, 0.25, 0.36, 0.43, 0.01, 0.15, 0.0, 0.14, 0.01], "other_optical_frequencies_cm-1": [96, 103, 107, 130, 141, 162, 165, 173, 173, 187, 198, 244, 255, 266, 267, 273, 290, 290, 303, 317, 320, 343, 353, 360, 375, 377, 386, 408, 451, 482, 493, 506, 511, 525, 527, 537, 552, 557, 593, 598, 612, 633, 648, 744, 756], "highest_polar_longitudinal_frequency_cm-1": 798}, "measured": ["Measured on ZrO2 (phase not stated): electronic permittivity 4.8 (from refractive index squared).", "Measured on ZrO2 (phase not stated): electronic permittivity 4.8 (refractive index squared).", "Measured on ZrO2 (monoclinic, P21/c): highest zone-centre phonon 753 cm⁻¹ (powder, Raman spectroscopy).", "Measured on ZrO2 (monoclinic, P21/c): highest zone-centre phonon 757 cm⁻¹ (highest Raman-active mode, Raman spectroscopy).", "Measured on ZrO2 (cubic, Fm-3m): refractive index 2.1588 (at 587.566 nm, 298 K, yttria-stabilised cubic zirconia).", "Measured on ZrO2 (phase not stated): refractive index 2.1 (at 633 nm).", "Measured on ZrO2 (phase not stated): refractive index 2.2 (at 633 nm).", "Measured on ZrO2 (baddeleyite, P21/c): size of the birefringence 0.07 (single crystal, at 589 nm).", "Measured on ZrO2 (phase not stated): size of the birefringence 0.07.", "Measured on ZrO2 (baddeleyite, P21/c): size of the birefringence 0.07 (greatest minus least index).", "Measured on ZrO2 (phase not stated): static permittivity 25 (gate dielectric).", "Measured on ZrO2 (phase not stated): static permittivity 25.", "Measured on ZrO2 (fluorite, Fm-3m): zone-centre LO phonon 680 cm⁻¹."], "ground_state": {"method": "r²SCAN", "program": "dft", "energy_above_hull_meV_per_atom": 9, "magnetic_order": "none"}, "notes_on_the_results": {"notes": ["The k-mesh may be coarse for the vibrations. It wasn't refined further, since a small error in their forces would change the static permittivity by under 4%.", "Of the 15.8 that the ions add to the mean permittivity, 3.89 comes from the vibration at 289 cm⁻¹ (kinetic energy 83% O and 17% Zr), 3.08 from that at 362 cm⁻¹ (80% O and 20% Zr) and 2.25 from that at 306 cm⁻¹ (87% O and 13% Zr). The lowest vibration that adds 0.1 or more is at 214 cm⁻¹ (55% Zr and 45% O), and adds 0.37. The polar vibrations' mean frequency, weighted by what each adds and taken over inverse squares, is 311 cm⁻¹.", "The lowest optical vibration's kinetic energy is 52% O and 48% Zr, and the highest one's 89% O and 11% Zr.", "The structure's symmetry forbids piezoelectricity.", "The remaining notes are on the crystal's structure and ground state.", "The crystal lies 9 meV per atom above another structure of this formula, a measured one (COD 2300296) in space group P2_1/c."]}, "run_times": {"this_property": ["r²SCAN DFPT Γ-point phonons, permittivity and Born charges with their ground state (24 atoms, 36 k-points, further k-points of its own for the field's response): 42 s on 16 vCPUs (AMD EPYC)."]}}